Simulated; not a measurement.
{"film": "Ru", "face": "Ru(10-11)", "precursor": "Ru(acac)3", "co_reactants": ["H2"], "abbreviations": {"Hacac": "acetylacetone (enol), C5H8O2", "acac": "acetylacetonate, C5H7O2"}, "about": "A calculated cycle of thermal atomic layer deposition (ALD), in growth on one face of the film itself, so it says nothing of nucleation on another material. Its values are calculated, and use a measurement only where they say so. The precursor and the process may never have been tried, and volatility wasn't calculated. * marks an adsorbed species, (g) a gas and (s) a solid. Formulas show which atoms are joined, and no multiple bonds.", "caveat": "In rev-vdW-DF2's tests of this slab with Cl, CO and an adatom, a finer k-mesh than the energies' moved an energy of adsorption by up to 0.02 eV (1.0%), a wider cell (where the site was the same) by 0.008 eV (0.4%), and more held layers by 0.09 eV (4.8%), where the percentages are of those energies' mean size.", "series": ["Thermal ALD on Ru(10-11) with H2, in which the metal's precursor changes", "Thermal ALD on Ru(10-11) from Ru(acac)3, in which the co-reactant changes", "Thermal ALD from Ru(acac)3 and H2, in which the film or its face changes"], "conditions": "Ru(acac)3 at 10 Pa for 2 s, then H2 at 100 Pa for 10 s, each followed by 5 s in vacuum.", "method": {"slab": "The slab was cut from the crystal at rev-vdW-DF2's lattice (a = 2.711, c = 4.276 Å), and is 6.5 Å thick, with its lowest 50% of atoms held. In rev-vdW-DF2 its surface energy is 10% above that of the lowest face that was tried, (0001).", "dft": "Plane-wave PAW DFT in our DFT code. Each adsorbed fragment and each step was calculated alone on a slab about 11 to 14 Å wide. Learned potentials proposed poses and paths, and rev-vdW-DF2 gave the structures and the adsorbates' harmonic vibrations. r²SCAN+rVV10, optB88-vdW and RPBE are single points on those. optB88-vdW is close kin to rev-vdW-DF2, so their agreement shows little. RPBE has no dispersion, and can leave a molecule unbound on those structures, which acts as a false barrier to its landing, so its kinetics means little for bulky precursors.", "network": "The steps were listed by rule: the loss of each ligand, the scissions of small fragments, chosen transfers of H and of ligands, and the ways to volatile products. A step outside that list may be faster. A metal complex or silane that any of our cycles doses is taken only in the pose in which it lands, even where a step makes it on the face. Some have a form that is lower by 0.2 to about 2 eV, so such a step can be far too slow. A larger ligand breaks down only by the one or two routes that a rough search with the learned potential PET-MAD found easiest, and takes H in one order. That choice matters: for one Ru precursor, adding other cycles' carbon fragments cut the growth 7 to 600 times, and the precursor's own deposition thousands of times.", "rates": "Harmonic transition-state theory, on the adsorbates' own modes less a saddle's lowest, with those under 50 cm⁻¹ raised to that, and ideal gases with their full entropy. There's no tunnelling, and equivalent paths count once. Diffusion and a molecule's landing in its adsorbed state are assumed to have no barrier. An atom joins or leaves a solid, with no barrier, as a bare adatom. On a flat face a lone one usually lies well above the solid, so the last ligand may leave more easily at a real step or island. A metal atom can also do so with one of the face's O, as at a kink, and in a further run with one halogen. Either can give etching, which may or may not be real. Where DFT's layers of a compound film's own elements, or of Al or Zn, gather into islands, atoms also pass straight between those and the solids, which can speed etching as well as growth, though a step's values are a lone adatom's. Other atoms first have to leave theirs.", "simulation": "Our own mean-field rate equations, with 15 sites a nm² and nothing fitted to measurements, ran from the clean face for up to 100 cycles. Residues can go on building up for thousands, so even a growth that isn't marked as still changing may later fall, or stop. By-products never return, one with a metal, Si or B but no C or H leaves no faster than its vapour pressure in that functional allows (where it isn't also a reactant, and the calculated solids and 100 Pa of O2 can make it up; RPBE's is often many powers of ten above the others', and can give false etching), and the face keeps its structure. In a cycle, residues stay on top and block the face, and a solid that their chemical potentials favour is only noted. The precursor was also run by itself, on the steps that all its cycles on this face share, and once more with its metal's carbides, nitrides, oxides and phosphides free to grow and one atomic layer of the film within reach. Any carbon of its own can also become graphite, with no barrier, in a third such run, and in no other. In those three its own O, and its N except on a nitride, are crowded as its other fragments are. No other solid has a surface of its own, so the model can miss the growth of an oxide that ends a real window. The cycles ended sooner only where they repeated exactly, or were very slow to integrate. Any others are marked as still changing if their deposit varied by over 5% plus 0.005 atoms a nm² in the last 30, unless they swing. A swing's mean can depend on the time steps. Bare foreign adatoms that are under 1e-20 a site name no solid, unless the face also holds islands of them, or bare carbon chains.", "crowding": "A fragment's binding weakens as in DFT's layers of it, or of one with the same two or more atoms other than H, and steeply beyond the densest, which a small cell can make too sharp for a large ligand. Any other, and NH3, is raised by the layer's spreading pressure times its van der Waals footprint, and if it's volatile by at most its binding. Any attraction in DFT's layers is left out, unless single atoms gather into islands. A gas with a calculated vapour pressure counts as volatile above 1e-4 Pa, a sharp switch that can itself start or stop the growth. Only this cycle's own layers lend their curves, so another cycle on this face may crowd the same fragment differently. A molecule that may lie on top of the layer takes almost no room, so one that evaporates slowly can pile up past a layer. A metal complex's saddle is raised as its reactants are, and any other by the mean of its two sides. There are no hydrogen bonds between unlike species, so NH3 and H2O are hindered too much. In 5678 of our rev-vdW-DF2 calculations of a fragment or a saddle in a layer of another, made after this rule was chosen, the mean rise was 0.52 eV, and 0.80 eV by this rule, whose mean error was 0.50 eV (77% of the rises' mean size). 40% of those layers were of O, CO, Cl or F, and 75% on pure metals. A full layer can jam, since a step's products need their whole size in it, which can give a false lack of growth. Growth can be very sensitive to those sizes: making one residue 7% smaller cut one cycle's a hundredfold, and giving fragments that differ only in H their own sizes, in place of one, moved some onsets by over 200 K, in several functionals alike. The model also assumes that H crowds only H, that bare metal atoms crowd only each other, that a co-reactant's own O, N, halogen, Si, B, Al or Zn species crowd only each other (but for O beside a halide or oxide precursor), and that all the rest crowd each other. In DFT's layers those groups do crowd each other. The assumption stands in for a real layer's defects and for reactions on top of it, so the groups' amounts can add up to more than a real face holds. One further run has a single group. Where a layer was calculated in two cells, and its lone fragment binds more strongly in the wider one than in the narrower, that gain is left out, as is any smaller repulsion."}, "checks_against_measurements": ["This model missed our pass mark against published processes (70% of each outcome right, and temperatures within 50 K, better than guessing their median and 75% in order). So did an earlier version, whose cases guided its changes. It ran at its own doses, on flat faces, and is fitted to no case, but wasn't built blind to any. Growth counted, self-limited or not, at any temperature that the paper tried, unless one foreign solid stayed favoured. The figures are rev-vdW-DF2's. Its new cases are too few for a pass. Of 6 processes that grew the metal, it grew it in 3, but all of those are just old cases with one more dose. In 6 that grew an oxide or a nitride, it grew no metal, but nothing else either. For 7 precursors, its temperatures of decomposition were a mean 219 K from the published ones (42% of the absolute temperature; +162 K with its sign), or 120 K (23%; +40 K) if their carbon can become graphite, against 85 K for guessing their median. Many of the published ones are only upper bounds, and one is disputed. On the old cases, which are no test of the changes, it grew the metal in 19 of the 24 that did (RPBE in 4, and rev-vdW-DF2 in 2 if every adsorbate crowds every other), and wrongly in 3 of the 11 that didn't. It was off by 78 K (16%; +58 K) in 18 lowest reported temperatures of growth, against 47 K for guessing, and by 267 K (50%; +255 K) in 8 of decomposition, or 126 K (24%; +37 K) with graphite, against 86 K. Temperatures outside 50 to 650 °C count as those ends, and without graphite 9 of the 15 precursors didn't decompose below 650 °C. Most of the processes that grew the metal burn the ligands of Ru, Rh or Ir, and none confirms the model's growth from a chloride, or of a silicide or an aluminide.", "The model also missed our pass mark on published processes for Co, Cu, Ni, Pt, W and four nitrides, with no silicide or aluminide among them. They were listed beforehand, but the model was then changed after runs on closely related cycles, and a few weren't calculated. In rev-vdW-DF2 it grew the metal in 13 of 15 that did (7 if every adsorbate crowds every other, and 4 in RPBE), though two of those were only a Cu precursor's own decomposition. The count stayed at 13 until more of nitrogen's steps were added, which made it 14, but that came after these results had been seen, so the gain is no test. It grew the metal in just 2 of 12 more that had been set aside as poorer tests. It grew a conducting nitride in 2 of 10 that did, and only from 450 °C. Of 28 that gave an oxide, another nitride or nothing, it wrongly grew the conductor in 11 (4 with that crowding), and nothing in 14. With O₂ or O₃ as the only co-reactant, all 12 processes of Co, Cu, Ni and W really gave oxides, but it gave the metal in 7. It was off by a mean 122 K (23% of the absolute temperature; +89 K with its sign) in 11 lowest reported temperatures of growth, most of all on the nitrides, against 79 K for guessing their median. In 11 temperatures of decomposition, many only bounds and none on Cu or Ni, it was off by 264 K (51%; +264 K), or 135 K (26%; +84 K) with graphite, against 66 K. Those figures count as 650 °C the 2 that didn't grow below that, and the 7 that didn't decompose (1 with graphite).", "Against the tabulated enthalpies of 26 whole reactions of 12 precursors (halides, carbonyls and RuO₄), for each molecule of precursor, the mean absolute error was 1.57 eV (47% of the mean size) in rev-vdW-DF2, 1.59 (47%) in r²SCAN+rVV10, 1.94 (57%) in optB88-vdW and 1.76 (52%) in RPBE. Every one was too far uphill in every method, so the methods' spread doesn't show this error. VASP repeated three of them in all but RPBE, and was a further 0.05 to 0.36 eV uphill (2% to 13% of the error). In rev-vdW-DF2, 93 differences between them of over 0.3 eV (5.1 on average) were 15% off, and 95% had the right sign. So rev-vdW-DF2 missed our pass mark (0.5 eV and 15%). For 3 that burn two precursors' ligands, the mean absolute error was 5.53 eV (8.9% of the mean size) in rev-vdW-DF2, 4.46 (7.1%) in r²SCAN+rVV10, 5.67 (9.1%) in optB88-vdW and 4.88 (7.8%) in RPBE. So rev-vdW-DF2 missed our pass mark (the same).", "Against 15 barriers of small molecules on Ru, Rh, Ir and NiAl, derived from measurements (three are those of functionals that match molecular beams, one of them RPBE), the mean absolute error was 0.41 eV (46% of the mean size) in rev-vdW-DF2, 0.50 (55%) in r²SCAN+rVV10, 0.35 (39%) in optB88-vdW and 0.16 (18%) in RPBE. On average rev-vdW-DF2 put the 7 from the gas 0.56 eV (77%) too low, the 5 splittings on the surface 0.29 eV (31%) too low and the 3 recombinations 0.28 eV (22%) too high. In rev-vdW-DF2, 29 differences between them of over 0.2 eV (0.87 on average) were 58% off, and 86% had the right sign. So rev-vdW-DF2 missed our pass mark (0.2 eV and 25%, with differences under 50% off and 85% right in sign). RPBE met it. Trends between faces are barely tested. No measured case had a halogen, a precursor or a large ligand, or was on Mo or a silicide.", "Against 9 binding energies of H, O and small molecules on Ru, Rh and Ir, derived from measurements, the mean absolute error was 0.33 eV (29% of the mean size) in rev-vdW-DF2, 0.49 (43%) in r²SCAN+rVV10, 0.33 (29%) in optB88-vdW and 0.29 (25%) in RPBE. In rev-vdW-DF2, all of them were too strong. RPBE's error is mostly that of NH₃ and two alkanes, which it binds too weakly or not at all. In rev-vdW-DF2, 7 differences between them of over 0.2 eV (0.61 on average) were 25% off, and 100% had the right sign. So rev-vdW-DF2 missed our pass mark (0.2 eV and 25%, with differences under 50% off and 85% right in sign). Trends between faces are barely tested. No measured case had a halogen, a precursor or a large ligand, or was on Mo or a compound."], "this_network": {"fragments": 63, "steps": {"with a saddle": 86, "with no saddle on their lowest proposed path": 2, "with an estimated top": 2}, "layers": 11}, "how_steps_are_given": "Each functional's list is the reaction energy and the barrier (electronic, in eV), and log10 of the rate constant per second at 200, 300 and 400 °C. All are for the bare face, and count from reactants that lie apart, so crowding changes them. A rate is the constant times each reactant's coverage, and a landing's is for one site at its dose's pressure. The bonds and the prefactor are rev-vdW-DF2's, and the prefactor goes with the electronic barrier at 300 °C. The lists of fastest steps rank only scissions, chosen transfers and desorption, and not additions or most other reverse steps, which may be faster.", "cycle": {"simulation": "rev-vdW-DF2's at 350 °C", "outcome": "self-limited growth, with solid C favoured", "its last cycle's balance for each Ru atom, to two figures, without traces but with side reactions, which an endless supply of gas can make huge": "Ru(acac)3(g) → Ru(s) + 4.3 C2H4(g) + 6 CO(g) + 1.2 H2(g) + 0.31 CH4(g)", "route": "One closed route along that cycle's net flows, for one unit of Ru. Others run beside it, so its net reaction needn't be the balance. On balance this route takes up no H2.", "net": {"reaction": "Ru(acac)3(g) → Ru(s) + 9/2 C2H4(g) + 6 CO(g) + 3/2 H2(g)", "electronic energy, and free energy at 200, 300 and 400 °C with each gas at 1 bar, in eV": {"rev-vdW-DF2": [10.04, 0.77, -0.92, -2.61], "r²SCAN+rVV10": [11.28, 2.01, 0.31, -1.37], "optB88-vdW": [9.79, 0.53, -1.17, -2.86], "RPBE": [7.26, -2.01, -3.71, -5.39]}, "agreement": "The functionals disagree on the sign at 300 °C, where they differ by up to 4.02 eV, or 263% of its mean size.", "by_other_methods": {"about": "Enthalpy at 298 K, partly from measurement. The gases and the solid's free atoms are in each method, in Gaussians, with rev-vdW-DF2's vibrations. The atoms condense by their elements' measured enthalpies of sublimation (CRC Handbook, 2000), and a compound forms from its elements in rev-vdW-DF2. It has no spin–orbit coupling, whose lowering of a heavy atom would put deposition further downhill. No rate or simulation uses it. Against the tabulated enthalpies of 12 reductions of gaseous halides and oxides by H₂, the mean absolute error was 0.46 eV (20% of the mean size) in ωB97M-V, 0.55 (23%) in ωB97M(2) and 0.35 (15%) in CCSD(T). So ωB97M-V missed our pass mark (0.5 eV and 15%). On the 26 reactions by which the slabs' methods were checked, the mean absolute error was 0.72 eV (21% of the mean size) in ωB97M-V, 0.85 (25%) in ωB97M(2) and 0.32 (9.4%) in CCSD(T). On the 3 that burn ligands, the mean absolute error was 1.68 eV (2.7% of the mean size) in ωB97M-V, 1.68 (2.7%) in ωB97M(2) and 0.32 (2.1%) in CCSD(T) (on the 1 that gave a value). No scored case had Rh or Ir.", "enthalpy_at_25_°C_eV": {"ωB97M-V": 6.72, "ωB97M(2)": 6.94}}}, "doses": [{"dose": "Ru(acac)3", "sum": "Ru(acac)3(g) → Ru(s) + 3 CHCC* + 6 CO(g) + 9 H2(g)", "steps": [{"step": "Ru(acac)3(g) → Ru(acac)3*", "rev-vdW-DF2": [-5.55, 0.0, 3.6, 3.6, 3.5], "r²SCAN+rVV10": [-6.45, 0.0, 3.6, 3.6, 3.5], "optB88-vdW": [-5.32, 0.0, 3.6, 3.6, 3.5], "RPBE": [-0.76, 0.0, 1.8, 0.2, -0.9]}, {"step": "Ru(acac)3* → Ru(CH3C(O)CHC(CH2)O)(acac)2* + H*", "rev-vdW-DF2": [-0.68, 0.08, 12.5, 12.6, 12.6], "r²SCAN+rVV10": [-0.75, 0.09, 12.4, 12.5, 12.5], "optB88-vdW": [-0.67, 0.11, 12.2, 12.3, 12.4], "RPBE": [-0.65, 0.13, 12.0, 12.1, 12.2], "bonds_at_the_saddle": "C–H 1.44 Å", "log10_prefactor": 13.3}, {"step": "Ru(CH3C(O)CHC(CH2)O)(acac)2* → Ru(acac)2* + CH3C(O)CHC(CH2)O*", "rev-vdW-DF2": [-0.72, 1.1, 2.3, 4.3, 5.7], "r²SCAN+rVV10": [-0.7, 1.15, 1.7, 3.9, 5.4], "optB88-vdW": [-0.5, 1.1, 2.3, 4.3, 5.7], "RPBE": [-0.28, 0.94, 4.0, 5.7, 7.0], "bonds_at_the_saddle": "Ru–O 2.45 Å", "log10_prefactor": 14.0}, {"step": "Ru(acac)2* → Ru(CH3C(O)CHC(CH2)O)(acac)* + H*", "rev-vdW-DF2": [-0.72, 0.08, 12.0, 12.0, 12.0], "r²SCAN+rVV10": [-0.94, 0.0, 13.0, 13.1, 13.1], "optB88-vdW": [-0.67, 0.16, 11.2, 11.3, 11.4], "RPBE": [-0.39, 0.41, 8.5, 9.1, 9.5], "bonds_at_the_saddle": "C–H 1.41 Å", "log10_prefactor": 12.7}, {"step": "Ru(CH3C(O)CHC(CH2)O)(acac)* → Ru(acac)* + CH3C(O)CHC(CH2)O*", "rev-vdW-DF2": [-0.5, 1.49, 0.1, 2.8, 4.7], "r²SCAN+rVV10": [-0.37, 1.6, -1.1, 1.8, 3.8], "optB88-vdW": [-0.53, 1.46, 0.3, 3.0, 4.9], "RPBE": [-0.89, 1.07, 4.5, 6.4, 7.8], "bonds_at_the_saddle": "Ru–O 2.93 Å", "log10_prefactor": 15.8}, {"step": "Ru(acac)* → Ru(CH3C(O)CHC(CH2)O)* + H*", "rev-vdW-DF2": [-0.56, 0.2, 11.9, 12.1, 12.2], "r²SCAN+rVV10": [-0.67, 0.14, 12.6, 12.7, 12.7], "optB88-vdW": [-0.4, 0.34, 10.5, 10.9, 11.2], "RPBE": [-0.41, 0.31, 10.8, 11.1, 11.4], "bonds_at_the_saddle": "C–H 1.49 Å", "log10_prefactor": 13.9}, {"step": "Ru(CH3C(O)CHC(CH2)O)* → Ru* + CH3C(O)CHC(CH2)O*", "rev-vdW-DF2": [-0.29, 0.74, 5.7, 7.0, 7.9], "r²SCAN+rVV10": [-0.27, 0.74, 5.7, 7.0, 7.9], "optB88-vdW": [-0.32, 0.74, 5.8, 7.1, 8.0], "RPBE": [-0.18, 0.8, 5.1, 6.5, 7.5], "bonds_at_the_saddle": "Ru–O 2.81 Å", "log10_prefactor": 13.5}, {"step": "CH3C(O)CHC(CH2)O* → CH2C(O)CHC(CH2)O* + H*", "times": "3", "rev-vdW-DF2": [-0.51, 0.26, 11.1, 11.4, 11.6], "r²SCAN+rVV10": [-0.65, 0.2, 11.8, 12.0, 12.1], "optB88-vdW": [-0.42, 0.36, 10.1, 10.6, 10.9], "RPBE": [-0.29, 0.44, 9.2, 9.8, 10.3], "bonds_at_the_saddle": "C–H 1.43 Å", "log10_prefactor": 13.7}, {"step": "CH2C(O)CHC(CH2)O* → CH2C(O)CHC(CH)O* + H*", "times": "3", "rev-vdW-DF2": [0.13, 0.85, 5.8, 7.1, 8.1], "r²SCAN+rVV10": [0.07, 0.87, 5.7, 7.0, 8.0], "optB88-vdW": [0.28, 0.98, 4.5, 6.0, 7.1], "RPBE": [0.34, 1.03, 3.9, 5.5, 6.7], "bonds_at_the_saddle": "C–H 1.60 Å", "log10_prefactor": 14.6}, {"step": "CH2C(O)CHC(CH)O* → CH2C(O)CHC(C)O* + H*", "times": "3", "rev-vdW-DF2": [-0.41, 0.46, 9.4, 10.2, 10.7], "r²SCAN+rVV10": [-0.53, 0.46, 9.4, 10.1, 10.6], "optB88-vdW": [-0.31, 0.49, 9.1, 9.9, 10.4], "RPBE": [-0.37, 0.21, 12.1, 12.3, 12.5], "bonds_at_the_saddle": "C–H 1.53 Å", "log10_prefactor": 14.2}, {"step": "CH2C(O)CHC(C)O* → CH2C(CH)O* + CCO*", "times": "3", "rev-vdW-DF2": [0.07, 1.1, 3.1, 5.1, 6.5], "r²SCAN+rVV10": [0.18, 1.29, 1.1, 3.4, 5.1], "optB88-vdW": [-0.02, 1.06, 3.5, 5.4, 6.8], "RPBE": [-0.39, 0.83, 6.0, 7.5, 8.6], "bonds_at_the_saddle": "C–C 2.11 Å", "log10_prefactor": 14.8}, {"step": "CH2C(CH)O* → CH2C(C)O* + H*", "times": "3", "rev-vdW-DF2": [-0.49, 0.4, 10.2, 10.8, 11.2], "r²SCAN+rVV10": [-0.64, 0.34, 10.8, 11.3, 11.6], "optB88-vdW": [-0.34, 0.51, 9.0, 9.8, 10.3], "RPBE": [-0.38, 0.38, 10.4, 11.0, 11.4], "bonds_at_the_saddle": "C–H 1.48 Å", "log10_prefactor": 14.3}, {"step": "CH2C(C)O* → CCO* + CH2*", "times": "3", "rev-vdW-DF2": [-0.26, 0.67, 7.8, 9.0, 9.8], "r²SCAN+rVV10": [-0.2, 0.8, 6.5, 7.8, 8.8], "optB88-vdW": [-0.26, 0.69, 7.6, 8.8, 9.6], "RPBE": [-0.56, 0.44, 10.3, 11.0, 11.5], "bonds_at_the_saddle": "C–C 1.96 Å", "log10_prefactor": 14.9}, {"step": "CCO* → CO* + C*", "times": "6", "rev-vdW-DF2": [-0.98, 0.49, 8.1, 8.9, 9.5], "r²SCAN+rVV10": [-1.14, 0.44, 8.6, 9.3, 9.8], "optB88-vdW": [-0.84, 0.61, 6.8, 7.8, 8.6], "RPBE": [-0.78, 0.59, 7.0, 8.0, 8.7], "bonds_at_the_saddle": "C–C 1.67 Å", "log10_prefactor": 13.2}, {"step": "CO* → CO(g)", "times": "6", "rev-vdW-DF2": [2.19, 2.19, -6.9, -2.9, -0.2], "r²SCAN+rVV10": [2.37, 2.37, -8.8, -4.5, -1.5], "optB88-vdW": [2.07, 2.07, -5.6, -1.8, 0.7], "RPBE": [1.63, 1.63, -0.9, 2.0, 4.0], "log10_prefactor": 16.3}, {"step": "CH2* → CH* + H*", "times": "3", "rev-vdW-DF2": [-0.92, 0.11, 12.5, 12.6, 12.7], "r²SCAN+rVV10": [-1.02, 0.1, 12.6, 12.7, 12.8], "optB88-vdW": [-0.86, 0.16, 12.0, 12.2, 12.3], "RPBE": [-0.84, 0.17, 11.9, 12.1, 12.2], "bonds_at_the_saddle": "C–H 1.45 Å", "log10_prefactor": 13.6}, {"step": "CH* + C* → CHC*", "times": "3", "rev-vdW-DF2": [1.05, 1.58, -3.8, -0.8, 1.3], "r²SCAN+rVV10": [1.2, 1.72, -5.2, -2.0, 0.2], "optB88-vdW": [0.97, 1.55, -3.5, -0.6, 1.4], "RPBE": [0.96, 1.52, -3.1, -0.3, 1.7], "bonds_at_the_saddle": "C–C 1.92 Å", "log10_prefactor": 13.1}, {"step": "CHC* + C* → CHCC*", "times": "3", "rev-vdW-DF2": [0.85, 1.76, -5.8, -2.5, -0.2], "r²SCAN+rVV10": [0.99, 1.86, -6.8, -3.3, -0.9], "optB88-vdW": [0.73, 1.76, -5.8, -2.5, -0.2], "RPBE": [0.79, 1.75, -5.6, -2.3, -0.1], "bonds_at_the_saddle": "C–C 1.82 Å", "log10_prefactor": 13.0}, {"step": "2 H* → H2*, with no saddle by assumption", "times": "9", "note": "Many starts of H2* fell apart as they relaxed on the learned potential PET-MAD, so the simulation lets it split and rejoin with no saddle, beside any path that has one. DFT didn't test that.", "reaction_energy_eV": {"rev-vdW-DF2": 0.81, "r²SCAN+rVV10": 0.92, "optB88-vdW": 0.74, "RPBE": 0.74}}, {"step": "H2* → H2(g)", "times": "9", "rev-vdW-DF2": [0.53, 0.53, 9.0, 9.9, 10.5], "r²SCAN+rVV10": [0.68, 0.68, 7.4, 8.6, 9.4], "optB88-vdW": [0.47, 0.47, 9.6, 10.4, 10.9], "RPBE": [0.32, 0.32, 11.3, 11.8, 12.1], "log10_prefactor": 14.6}, {"step": "Ru* → Ru(s)", "reaction_energy_eV": {"rev-vdW-DF2": -0.82, "r²SCAN+rVV10": -0.86, "optB88-vdW": -0.75, "RPBE": -0.7}}]}, {"dose": "H2", "sum": "3 CHCC* + 15/2 H2(g) → 9/2 C2H4(g)", "steps": [{"step": "CHCC* → CHC* + C*", "times": "3", "rev-vdW-DF2": [-0.85, 0.91, 3.7, 5.3, 6.5], "r²SCAN+rVV10": [-0.99, 0.87, 4.2, 5.7, 6.8], "optB88-vdW": [-0.73, 1.04, 2.4, 4.3, 5.6], "RPBE": [-0.79, 0.96, 3.2, 4.9, 6.1], "bonds_at_the_saddle": "C–C 1.82 Å", "log10_prefactor": 13.4}, {"step": "H2(g) → H2*", "times": "15/2", "rev-vdW-DF2": [-0.53, 0.0, 5.8, 5.7, 5.7], "r²SCAN+rVV10": [-0.68, 0.0, 5.8, 5.7, 5.7], "optB88-vdW": [-0.47, 0.0, 5.8, 5.7, 5.7], "RPBE": [-0.32, 0.0, 5.8, 5.7, 5.7]}, {"step": "H2* → 2 H*, with no saddle by assumption", "times": "15/2", "note": "Many starts of H2* fell apart as they relaxed on the learned potential PET-MAD, so the simulation lets it split and rejoin with no saddle, beside any path that has one. DFT didn't test that.", "reaction_energy_eV": {"rev-vdW-DF2": -0.81, "r²SCAN+rVV10": -0.92, "optB88-vdW": -0.74, "RPBE": -0.74}}, {"step": "CHC* + H* → C2H2*", "times": "6", "rev-vdW-DF2": [0.27, 0.83, 4.2, 5.8, 6.9], "r²SCAN+rVV10": [0.35, 0.93, 3.2, 5.0, 6.2], "optB88-vdW": [0.2, 0.78, 4.8, 6.3, 7.3], "RPBE": [0.2, 0.81, 4.5, 6.0, 7.1], "bonds_at_the_saddle": "C–H 1.49 Å", "log10_prefactor": 13.1}, {"step": "C2H2* + H* → CH2CH*", "times": "9/2", "rev-vdW-DF2": [0.68, 0.76, 4.7, 6.3, 7.3], "r²SCAN+rVV10": [0.77, 0.88, 3.6, 5.3, 6.4], "optB88-vdW": [0.56, 0.67, 5.8, 7.1, 8.0], "RPBE": [0.54, 0.74, 5.1, 6.5, 7.5], "bonds_at_the_saddle": "C–H 1.52 Å", "log10_prefactor": 13.0}, {"step": "CH2CH* + H* → C2H4*", "times": "9/2", "rev-vdW-DF2": [0.28, 0.62, 6.2, 7.4, 8.2], "r²SCAN+rVV10": [0.34, 0.69, 5.6, 6.8, 7.7], "optB88-vdW": [0.21, 0.62, 6.3, 7.4, 8.2], "RPBE": [0.24, 0.66, 5.9, 7.1, 8.0], "bonds_at_the_saddle": "C–H 1.53 Å", "log10_prefactor": 12.9}, {"step": "C2H4* → C2H4(g)", "times": "9/2", "rev-vdW-DF2": [1.64, 1.64, -0.6, 2.4, 4.5], "r²SCAN+rVV10": [1.9, 1.9, -3.4, 0.1, 2.6], "optB88-vdW": [1.51, 1.51, 0.8, 3.6, 5.5], "RPBE": [0.77, 0.77, 8.6, 10.1, 11.0], "log10_prefactor": 16.9}, {"step": "C2H2* → 2 CH*", "times": "3/2", "rev-vdW-DF2": [-1.2, 0.38, 9.4, 10.0, 10.5], "r²SCAN+rVV10": [-1.32, 0.38, 9.4, 10.0, 10.5], "optB88-vdW": [-1.14, 0.42, 8.9, 9.6, 10.1], "RPBE": [-1.13, 0.41, 9.0, 9.7, 10.2], "bonds_at_the_saddle": "C–C 1.82 Å", "log10_prefactor": 13.3}, {"step": "CH* + C* → CHC*", "times": "3", "values": "as above"}]}]}, "competing_reactions": {"fastest_steps_of_each_reactant_and_ligand": {"Ru(acac)3*": [{"step": "Ru(acac)3* → Ru(CH3C(O)CHC(CH2)O)(acac)2* + H*", "values": "as above"}, {"step": "Ru(acac)3* → Ru(acac)2* + acac*", "rev-vdW-DF2": [-0.85, 0.5, 7.7, 8.7, 9.4], "r²SCAN+rVV10": [-0.81, 0.67, 5.9, 7.3, 8.2], "optB88-vdW": [-0.61, 0.43, 8.5, 9.3, 9.9], "RPBE": [-0.41, 0.28, 10.1, 10.7, 11.1], "bonds_at_the_saddle": "Ru–O 2.78 Å", "log10_prefactor": 13.1}, {"step": "Ru(acac)3* + H* → Ru(acac)2* + Hacac*", "note": "Its top is the highest of several saddles.", "rev-vdW-DF2": [0.02, 1.47, -2.8, 0.0, 2.0], "r²SCAN+rVV10": [0.21, 1.73, -5.6, -2.3, 0.0], "optB88-vdW": [0.17, 1.42, -2.3, 0.4, 2.4], "RPBE": [0.31, 1.39, -2.0, 0.6, 2.5], "bonds_at_the_saddle": "Ru–O 2.03 Å, O–H 1.39 Å", "log10_prefactor": 12.9}, {"step": "Ru(acac)3* → Ru(acac)3(g)", "rev-vdW-DF2": [5.55, 5.55, -36.2, -25.6, -18.3], "r²SCAN+rVV10": [6.45, 6.45, -45.9, -33.6, -25.0], "optB88-vdW": [5.32, 5.32, -33.7, -23.6, -16.5], "RPBE": [0.76, 0.76, 13.0, 13.1, 13.1], "log10_prefactor": 23.1}], "H2*": [{"step": "H2* → 2 H*", "rev-vdW-DF2": [-0.81, 0.03, 13.0, 13.1, 13.1], "r²SCAN+rVV10": [-0.92, 0.02, 13.0, 13.1, 13.1], "optB88-vdW": [-0.74, 0.05, 12.9, 12.9, 12.9], "RPBE": [-0.74, 0.04, 13.0, 13.0, 13.0], "bonds_at_the_saddle": "H–H 1.07 Å", "log10_prefactor": 13.3}, {"step": "H2* → H2(g)", "values": "as above"}], "acac*": [{"step": "acac* → CH3C(O)CHC(CH2)O* + H*", "rev-vdW-DF2": [-0.56, 0.14, 12.3, 12.4, 12.5], "r²SCAN+rVV10": [-0.64, 0.14, 12.3, 12.4, 12.5], "optB88-vdW": [-0.55, 0.17, 11.9, 12.1, 12.3], "RPBE": [-0.52, 0.17, 12.0, 12.2, 12.3], "bonds_at_the_saddle": "C–H 1.50 Å", "log10_prefactor": 13.7}]}, "the_precursor_alone": {"about": "One dose and purge of the precursor on the clean face at 400 °C, in rev-vdW-DF2's simulation.", "gases_given_off_less_taken_up_per_nm2": {"H2(g)": 14, "CO(g)": 9.1, "Ru(acac)3(g)": -1.5, "CO2(g)": 0.1}, "left_on_each_nm2": {"CHCC*": 4.1, "C*": 0.94, "C2*": 0.34}, "one_of_its_routes": "Ru(acac)3(g) → Ru(s) + 3 CHCC* + 6 CO(g) + 9 H2(g)", "steps": [{"step": "Ru(acac)3(g) → Ru(acac)3*", "values": "as above"}, {"step": "Ru(acac)3* → Ru(CH3C(O)CHC(CH2)O)(acac)2* + H*", "values": "as above"}, {"step": "Ru(CH3C(O)CHC(CH2)O)(acac)2* → Ru(acac)2* + CH3C(O)CHC(CH2)O*", "values": "as above"}, {"step": "Ru(acac)2* → Ru(CH3C(O)CHC(CH2)O)(acac)* + H*", "values": "as above"}, {"step": "Ru(CH3C(O)CHC(CH2)O)(acac)* → Ru(acac)* + CH3C(O)CHC(CH2)O*", "values": "as above"}, {"step": "Ru(acac)* → Ru(CH3C(O)CHC(CH2)O)* + H*", "values": "as above"}, {"step": "Ru(CH3C(O)CHC(CH2)O)* → Ru* + CH3C(O)CHC(CH2)O*", "values": "as above"}, {"step": "CH3C(O)CHC(CH2)O* → CH2C(O)CHC(CH2)O* + H*", "times": "3", "values": "as above"}, {"step": "CH2C(O)CHC(CH2)O* → CH2C(O)CHC(CH)O* + H*", "times": "3", "values": "as above"}, {"step": "CH2C(O)CHC(CH)O* → CH2C(O)CHC(C)O* + H*", "times": "3", "values": "as above"}, {"step": "CH2C(O)CHC(C)O* → CH2C(CH)O* + CCO*", "times": "3", "values": "as above"}, {"step": "CH2C(CH)O* → CH2C(C)O* + H*", "times": "3", "values": "as above"}, {"step": "CH2C(C)O* → CCO* + CH2*", "times": "3", "values": "as above"}, {"step": "CCO* → CO* + C*", "times": "6", "values": "as above"}, {"step": "CO* → CO(g)", "times": "6", "values": "as above"}, {"step": "CH2* → CH* + H*", "times": "3", "values": "as above"}, {"step": "CH* + C* → CHC*", "times": "3", "values": "as above"}, {"step": "CHC* + C* → CHCC*", "times": "3", "values": "as above"}, {"step": "2 H* → H2*, with no saddle by assumption", "times": "9", "values": "as above"}, {"step": "H2* → H2(g)", "times": "9", "values": "as above"}, {"step": "Ru* → Ru(s)", "values": "as above"}]}, "by_thermodynamics": {"about": "Each reactant's most favourable overall reaction by itself or with the film, whatever its rate, among the calculated solids and this network's gases, by rev-vdW-DF2's free energy at 300 °C.", "Ru(acac)3": {"reaction": "Ru(acac)3(g) → Ru(s) + 27/4 C(s) + 3 CO2(g) + 21/4 CH4(g)", "electronic energy, and free energy at 200, 300 and 400 °C with each gas at 1 bar, in eV": {"rev-vdW-DF2": [-4.47, -9.47, -10.4, -11.32], "r²SCAN+rVV10": [-4.12, -9.11, -10.05, -10.97], "optB88-vdW": [-4.3, -9.3, -10.24, -11.15], "RPBE": [-5.27, -10.27, -11.2, -12.12]}, "agreement": "The functionals agree on the sign at 300 °C, where they differ by up to 1.15 eV, or 11% of its mean size."}, "H2": "none"}, "decomposition_in_the_gas": {"method": "Single points in Gaussian bases in our DFT code, on PBE0-D3(BJ) structures, for the single steps that a search with the learned potential OrbMol-v2 found likeliest. Saddles have transition-state theory's rates, and bonds that break without one a ceiling, from rejoining at every collision. The rates are for 10 Pa of the vapour in 100 Pa of N2, and are forward ones alone, so less is lost where the products rejoin. Surfaces, chains and routes of several steps aren't counted, and can be far faster. Against 5 measured rates of silanes' and aluminium alkyls' eliminations at high pressure, the rates were off by a mean factor of 18.1 in ωB97M-V, 19.8 in PBE0-D3(BJ) and 86.0 in r²SCAN-D4. As free-energy barriers, in ωB97M-V, 8 differences between them of over 0.2 eV (0.68 on average) were 29% off, and 100% had the right sign. So ωB97M-V missed our pass mark (tenfold, with differences under 50% off and 85% right in sign). No transition metal's rate was checked, nor the slowing at low pressure. These rates aren't in the simulation.", "Ru(acac)3": {"fastest_at_400_°C": "Ru(acac)3 → Ru(CH3C(O)CHCO)(acac)2 + CH3", "log10 of a ceiling on the calculated channels' forward rate per second at 200, 300 and 400 °C": {"ωB97M-V": [-11.2, -6.0, -2.2], "PBE0-D3(BJ)": [-10.8, -5.5, -1.7], "r²SCAN-D4": [-7.6, -3.1, 0.1], "ωB97M(2)": [-9.3, -4.5, -1.1]}}, "H2": {"fastest_at_400_°C": "H2 → 2 H", "log10 of a ceiling on the calculated channels' forward rate per second at 200, 300 and 400 °C": {"ωB97M-V": [-39.8, -31.6, -25.8], "PBE0-D3(BJ)": [-38.0, -30.1, -24.5], "r²SCAN-D4": [-39.4, -31.3, -25.6], "ωB97M(2)": [-39.8, -31.6, -25.8], "CCSD(T)": [-40.2, -31.9, -26.1]}}}}, "simulated_growth": {"about": "Simulated every 25 °C. Growth is the metal's atoms a nm² in the last cycle, and counts from 0.15. It's unlimited, as in chemical vapour deposition, if it's over 30 or if a dose of the precursor by itself still deposits over a quarter as much after 200 to 1,900 s of it, on the shared steps, which lack any traps or routes that this cycle's add. That deposit may then still be changing, by tenfold or more. What one reactant deposits otherwise is named at about that share, and etching is a net loss of the metal. Such rates assume an endless supply of gas. Self-limited growth needn't be saturated, since the cycle may clear the residues that stop a reactant by itself. A window is where growth is self-limited, the metal's share of the deposit is within 9 at.% of the film's, the precursor doesn't go on depositing with its residues, and no foreign solid is named. One is named only if it's favoured at the end of every dose (in unlimited growth, of the precursor's), among the elements and the incomplete set of compounds, nearly all binary, that were calculated. The face also has to hold over one atom a nm² of each of its foreign elements, even if only in whole ligands, so a solid may be favoured within a window too. Of several, the one that gains most for each of its atoms is named, though another may be more stable. All four functionals put every checked deposition from a halide, a carbonyl or RuO4 too far uphill, by about half of its enthalpy's mean size, so a lack of growth, or etching, may be false even where they agree.", "doubt": "As the precursor lands, a ligand already lets go of much of its hold on the metal, so its binding includes that, and its first barriers aren't those of the whole molecule. Whether a search finds such a form is partly chance, and can make similar precursors' binding differ by over 2 eV. The precursor's carbon has no sink in the model's main runs, so any that stays shuts the face, and limits the growth by assumption. A lack of deposition by the precursor alone, or a window's upper end, is therefore no sign that it's stable. In the other limit, if its carbon can also become graphite with no barrier, which may be too easy, the precursor alone first goes on depositing at 175 °C in rev-vdW-DF2. Only bare C atoms and chains become graphite, so any other fragments can jam the face, and delay that by over 100 K.", "rev-vdW-DF2": {"outcomes": {"50 to 125 °C": "no growth of Ru, with solid C favoured", "150 to 175 °C": "no growth of Ru", "200 to 275 °C": "no growth of Ru, with solid C favoured", "300 to 650 °C": "self-limited growth, with solid C favoured"}, "°C": [100, 150, 200, 250, 300, 350, 400], "Ru in a cycle": [0, 0, 0, 0.0083, 0.19, 0.26, 0.24], "Ru from the precursor alone, with no sink for its carbon": [0, 0.0075, 0.0053, 0, 0, 0, 0], "Ru from the precursor alone, if its residues can form solids, and its carbon graphite, with no barrier": [0, 0.069, 2.0, 38, 460, 3300, 20000], "C left in broken ligands by its first dose": [8.0, 9.6, 17, 16, 15, 15, 14], "at_275_°C_where_the_cycles_give_no_growth": {"left_on_each_nm2": {"CHCC*": 4.8, "C*": 0.42}, "most_limiting_step": "CHC* + C* → CHCC*, in the dose and purge of Ru(acac)3. Its barrier on the bare face is 1.76 eV. Made ten times faster both ways, it raises the growth a few cycles later from 0.052 to 0.21, the most of 19 tried that pile up no residue. Over the last 20 of 200 more cycles the mean growth is 0.21 with that haste, and 0.052 without."}}, "r²SCAN+rVV10": {"outcomes": {"50 to 150 °C": "no growth of Ru, with solid C favoured", "175 to 200 °C": "no growth of Ru", "225 to 275 °C": "no growth of Ru, with solid C favoured", "300 to 650 °C": "self-limited growth, with solid C favoured"}, "°C": [100, 150, 200, 250, 300, 350, 400], "Ru in a cycle": [0, 0.0064, 0, 0.013, 0.18, 0.58, 0.6], "Ru from the precursor alone, with no sink for its carbon": [0, 0, 0, 0, 0, 0, 0], "Ru from the precursor alone, if its residues can form solids, and its carbon graphite, with no barrier": [0, 0.0056, 0.33, 5.3, 81, 720, 4800], "C left in broken ligands by its first dose": [6.1, 9.1, 11, 17, 14, 16, 15], "at_275_°C_where_the_cycles_give_no_growth": {"left_on_each_nm2": {"CHCC*": 5.0, "H*": 0.38, "C*": 0.28}, "most_limiting_step": "CHC* + C* → CHCC*, in the dose and purge of Ru(acac)3. Its barrier on the bare face is 1.86 eV. Made ten times faster both ways, it raises the growth a few cycles later from 0.039 to 0.24, the most of 20 tried that pile up no residue. Over the last 20 of 200 more cycles the mean growth is 0.24 with that haste, and 0.039 without."}}, "optB88-vdW": {"outcomes": {"50 to 125 °C": "no growth of Ru, with solid C favoured", "150 to 200 °C": "no growth of Ru", "225 to 300 °C": "no growth of Ru, with solid C favoured", "325 to 650 °C": "self-limited growth, with solid C favoured"}, "°C": [100, 150, 200, 250, 300, 350, 400], "Ru in a cycle": [0, 0, 0, 0, 0.051, 0.23, 0.28], "Ru from the precursor alone, with no sink for its carbon": [0, 0, 0.0063, 0, 0, 0, 0], "Ru from the precursor alone, if its residues can form solids, and its carbon graphite, with no barrier": [0, 0.14, 2.0, 29, 380, 1600, 7700], "C left in broken ligands by its first dose": [8.0, 10, 17, 16, 16, 15, 15], "at_300_°C_where_the_cycles_give_no_growth": {"left_on_each_nm2": {"CHCC*": 4.9, "C*": 0.32}, "most_limiting_step": "CH2CH* + H* → C2H4*, in the dose and purge of H2. Its barrier on the bare face is 0.62 eV. Made ten times faster both ways, it raises the growth a few cycles later from 0.051 to 0.21, the most of 21 tried that pile up no residue. Over the last 20 of 200 more cycles the mean growth is 0.21 with that haste, and 0.051 without."}}, "RPBE": {"outcomes": {"50 to 650 °C": "no growth of Ru"}, "°C": [100, 150, 200, 250, 300, 350, 400], "Ru in a cycle": [0, 0, 0, 0, 0, 0, 0], "Ru from the precursor alone, with no sink for its carbon": [0, 0, 0, 0, 0, 0, 0], "Ru from the precursor alone, if its residues can form solids, and its carbon graphite, with no barrier": [0, 0, 0, 0, 0, 0, 0], "C left in broken ligands by its first dose": [4.8, 2.5, 1.2, 1.2, 1.2, 1.2, 1.1], "at_400_°C_where_the_cycles_give_no_growth": {"left_on_each_nm2": {"C*": 1.4}, "most_limiting_step": "The face is still slowly filling with C, of which the doses remove less than they bring."}}, "rev-vdW-DF2, if every adsorbate crowds every other": {"50 to 150 °C": "no growth of Ru, with solid C favoured", "175 °C": "no growth of Ru", "200 to 650 °C": "no growth of Ru, with solid C favoured"}}, "one_simulated_cycle": {"about": "Cycle 4 of rev-vdW-DF2's simulation at 350 °C, on each nm². Only the largest amounts are given.", "doses": [{"dose": "Ru(acac)3", "gases_given_off_less_taken_up": {"H2(g)": 2.2, "CO(g)": 1.6, "Ru(acac)3(g)": -0.26}, "left_after_its_purge": {"CHCC*": 4.7, "C*": 0.48, "C2*": 0.12}}, {"dose": "H2", "gases_given_off_less_taken_up": {"H2(g)": -1.9, "C2H4(g)": 1.1, "CH4(g)": 0.083}, "left_after_its_purge": {"CHCC*": 3.5, "C*": 1.7, "C2*": 0.11}}]}, "simulated_window_up_to_400_°C": {"rev-vdW-DF2": "none", "r²SCAN+rVV10": "none", "optB88-vdW": "none", "RPBE": "none", "agreement": "No functional has one.", "rev-vdW-DF2, if every adsorbate crowds every other": "none", "self-limited growth, without the window's other conditions": {"rev-vdW-DF2": "300 to 400 °C", "r²SCAN+rVV10": "300 to 400 °C", "optB88-vdW": "325 to 400 °C", "RPBE": "none"}}}